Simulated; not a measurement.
{"material": "amorphous Sn₀.₆Hf₀.₄O₂ on Si", "family": "amorphous insulators on silicon, germanium and other cubic channels", "design": {"channel": "Si", "host": "Sn", "guest": "Hf", "share": 0.4, "nitrogen": 0}, "what": "one cell of amorphous Sn₀.₆Hf₀.₄O₂", "formula": "Hf14Sn21O70", "method": "Quenched from the melt with the learned potential PET-MAD, which also gave the vibrations, and relaxed with its cell in r²SCAN (our DFT code). The gap with vibrations is from one snapshot, so its difference from the gap at rest is noisy. A gap is at Γ. It passes over one filled level for every 20 anions, and up to as many empty ones that are spread over fewer than ten atoms. The optical permittivity is from r²SCAN in VASP.", "check_against_measurements": {"summary": "This method failed its check, against internal photoemission from one group on 12 channels and photoemission from seven groups on silicon. Between channels, a change in the insulator's conduction edge over the channel's valence edge was 0.68 eV off (root mean square), where 0.5 was allowed and predicting no change gives 0.70. A change of insulator was 0.69 eV off for electrons, against 0.64, and 0.87 for holes, against 0.92. Without silica, both were about twice as far off as predicting no change. Against internal photoemission, the conduction edges of insulators other than silica lay 0.5 eV too low on silicon, on average, and 0.5 eV too high on germanium. Barriers for holes were 0.7 eV too high on average, and Al₂O₃'s and HfO₂'s on silicon 0.9 to 2.3 eV too high. Nine of the alloy channels weren't compared, SiGe among them. The channel's gap, which the barrier for electrons subtracts, is unchecked, as are the density, the permittivity and the bonds.", "properties": {}}, "caveats": ["By our own rule, a cell is partly crystallised if its cations' strongest Bragg peak is over half a perfect crystal's. Glassy ones have 0.15 to 0.4 of it, and some lie between.", "The hybrid's gaps of these glasses can miss those of real films by about 2 eV either way. Silica's is 9.9 eV against a measured 8.9 (Afanas'ev and Stesmans, 2000)."], "quench_ps": 13.8, "partly_crystallised": false, "density_g_cm3": 6.919, "optical_permittivity_zz": 3.8, "gap_ev": {"r2scan": 2.507, "hse06": 3.542, "dielectric_dependent_pbe0": 4.408, "dielectric_dependent_pbe0_with_vibrations": 4.307}, "cations": {"Hf": {"anions_around": 6.714, "median_bond_angstrom": 2.12}, "Sn": {"anions_around": 5.429, "median_bond_angstrom": 2.05}}, "largest_force_left_ev_angstrom": 0.022, "structure_from_learned_potential": {"lattice_angstrom": [[11.365, 0.0, 0.0], [0.0, 11.365, 0.0], [0.0, 0.0, 11.365]], "sites_fractional": [["O", 0.5691, 0.8728, 0.9135], ["Hf", 0.5852, 0.978, 0.0703], ["Sn", 0.2411, 0.6233, 0.5258], ["O", 0.6342, 0.8155, 0.3376], ["Hf", 0.2177, 0.3467, 0.7855], ["O", 0.1624, 0.4825, 0.6352], ["O", 0.0777, 0.179, 0.223], ["Hf", 0.4764, 0.7664, 0.2558], ["O", 0.9336, 0.3024, 0.5434], ["O", 0.265, 0.5544, 0.3676], ["Sn", 0.8666, 0.9397, 0.6361], ["O", 0.3625, 0.5821, 0.9753], ["O", 0.4125, 0.0582, 0.4308], ["Sn", 0.7793, 0.6912, 0.525], ["O", 0.4319, 0.0009, 0.7538], ["O", 0.4087, 0.5763, 0.549], ["O", 0.2773, 0.2509, 0.9322], ["O", 0.7081, 0.6689, 0.6891], ["O", 0.9794, 0.949, 0.0199], ["Sn", 0.0152, 0.7635, 0.4012], ["O", 0.191, 0.947, 0.2615], ["O", 0.3405, 0.2248, 0.7076], ["Sn", 0.7616, 0.1149, 0.2485], ["O", 0.9296, 0.4062, 0.7818], ["O", 0.3336, 0.154, 0.1977], ["O", 0.9874, 0.0386, 0.743], ["O", 0.5222, 0.8337, 0.6275], ["Sn", 0.0189, 0.4536, 0.5357], ["O", 0.745, 0.9543, 0.1617], ["O", 0.5982, 0.1034, 0.8678], ["O", 0.4133, 0.8339, 0.4109], ["Sn", 0.2601, 0.3899, 0.3258], ["Sn", 0.7861, 0.5141, 0.7432], ["Sn", 0.8927, 0.2738, 0.0062], ["O", 0.4211, 0.0373, 0.0036], ["O", 0.0851, 0.6732, 0.8865], ["O", 0.8641, 0.0998, 0.5669], ["O", 0.1115, 0.2419, 0.6823], ["Sn", 0.2444, 0.1684, 0.5708], ["O", 0.7343, 0.8665, 0.5284], ["Sn", 0.1981, 0.2315, 0.0948], ["O", 0.438, 0.3602, 0.2797], ["O", 0.21, 0.3882, 0.1601], ["O", 0.3153, 0.269, 0.4444], ["O", 0.7294, 0.3477, 0.9884], ["O", 0.3223, 0.79, 0.8846], ["Sn", 0.534, 0.6553, 0.6325], ["Hf", 0.5689, 0.468, 0.349], ["O", 0.0544, 0.2175, 0.9539], ["O", 0.3605, 0.7967, 0.1158], ["Sn", 0.782, 0.7956, 0.232], ["Hf", 0.3181, 0.9724, 0.1324], ["O", 0.2517, 0.7232, 0.6798], ["O", 0.6444, 0.0722, 0.3819], ["Sn", 0.9927, 0.5316, 0.9202], ["Sn", 0.486, 0.4798, 0.8812], ["O", 0.223, 0.0208, 0.8314], ["Hf", 0.4054, 0.1441, 0.8614], ["O", 0.2563, 0.9836, 0.5943], ["O", 0.6156, 0.056, 0.6013], ["Sn", 0.6021, 0.9526, 0.7556], ["Sn", 0.2983, 0.8887, 0.7396], ["O", 0.4923, 0.6469, 0.8025], ["O", 0.5869, 0.5695, 0.0014], ["O", 0.0634, 0.6088, 0.4683], ["Sn", 0.2684, 0.9454, 0.4213], ["Hf", 0.0251, 0.006, 0.1809], ["O", 0.6906, 0.4576, 0.2311], ["O", 0.5851, 0.2946, 0.4327], ["Hf", 0.7399, 0.5186, 0.0746], ["O", 0.8742, 0.1477, 0.1189], ["O", 0.9296, 0.4396, 0.0595], ["Sn", 0.0662, 0.0385, 0.903], ["Hf", 0.5674, 0.931, 0.4684], ["O", 0.6042, 0.1501, 0.1683], ["Hf", 0.2486, 0.6237, 0.8444], ["Hf", 0.7039, 0.1932, 0.5143], ["Hf", 0.4763, 0.7293, 0.9769], ["O", 0.6322, 0.4378, 0.7751], ["O", 0.3421, 0.4699, 0.7746], ["O", 0.1255, 0.0996, 0.4586], ["O", 0.77, 0.919, 0.7749], ["Hf", 0.9282, 0.2132, 0.7009], ["O", 0.8668, 0.54, 0.5854], ["O", 0.1506, 0.4603, 0.8988], ["Sn", 0.6703, 0.2639, 0.8409], ["O", 0.9466, 0.8, 0.5652], ["O", 0.7405, 0.2667, 0.6739], ["O", 0.9685, 0.8381, 0.2482], ["O", 0.8039, 0.6694, 0.1227], ["Hf", 0.475, 0.1823, 0.3075], ["O", 0.5003, 0.3013, 0.8939], ["O", 0.086, 0.3628, 0.3933], ["O", 0.1728, 0.0531, 0.0594], ["O", 0.8514, 0.6902, 0.3667], ["O", 0.5853, 0.7948, 0.1119], ["O", 0.6333, 0.5909, 0.486], ["O", 0.9182, 0.0462, 0.3235], ["Sn", 0.9948, 0.2033, 0.3856], ["O", 0.8139, 0.2406, 0.3658], ["O", 0.4925, 0.6004, 0.2694], ["O", 0.8244, 0.5821, 0.9003], ["O", 0.8385, 0.1908, 0.8587], ["O", 0.1823, 0.7919, 0.4462], ["O", 0.4767, 0.9679, 0.2167]]}, "structure_after_r2scan": {"lattice_angstrom": [[11.489, 0.063, -0.067], [0.063, 11.207, -0.01], [-0.067, -0.01, 11.393]], "sites_fractional": [["O", 0.5707, 0.8731, 0.9123], ["Hf", 0.5878, 0.9782, 0.0695], ["Sn", 0.2398, 0.6226, 0.5294], ["O", 0.6365, 0.811, 0.337], ["Hf", 0.212, 0.3477, 0.7894], ["O", 0.159, 0.4804, 0.6382], ["O", 0.0788, 0.1776, 0.2218], ["Hf", 0.4795, 0.7653, 0.255], ["O", 0.9359, 0.2996, 0.5431], ["O", 0.2657, 0.5561, 0.3711], ["Sn", 0.8641, 0.9358, 0.6403], ["O", 0.3638, 0.5838, 0.9755], ["O", 0.417, 0.059, 0.425], ["Sn", 0.7747, 0.6869, 0.5217], ["O", 0.4319, 0.001, 0.7567], ["O", 0.4064, 0.5768, 0.5536], ["O", 0.2777, 0.2525, 0.9364], ["O", 0.7061, 0.6666, 0.6855], ["O", 0.9829, 0.9464, 0.0208], ["Sn", 0.015, 0.7659, 0.4071], ["O", 0.1969, 0.9462, 0.2601], ["O", 0.3348, 0.2258, 0.7126], ["Sn", 0.766, 0.1158, 0.2473], ["O", 0.9285, 0.4051, 0.7839], ["O", 0.334, 0.155, 0.1967], ["O", 0.9845, 0.0347, 0.7451], ["O", 0.5231, 0.8347, 0.6247], ["Sn", 0.0183, 0.4534, 0.5357], ["O", 0.7475, 0.9529, 0.1623], ["O", 0.5982, 0.1052, 0.8647], ["O", 0.4151, 0.8321, 0.4085], ["Sn", 0.2587, 0.3894, 0.3285], ["Sn", 0.7855, 0.5122, 0.7427], ["Sn", 0.8933, 0.2725, 0.0019], ["O", 0.424, 0.0381, 0.0036], ["O", 0.0833, 0.6796, 0.8925], ["O", 0.8611, 0.0969, 0.5693], ["O", 0.1081, 0.2389, 0.6868], ["Sn", 0.2379, 0.1715, 0.5748], ["O", 0.7345, 0.8644, 0.5291], ["Sn", 0.1971, 0.2329, 0.0955], ["O", 0.4339, 0.3569, 0.2818], ["O", 0.2058, 0.3907, 0.1636], ["O", 0.3075, 0.2782, 0.4581], ["O", 0.7303, 0.3471, 0.9859], ["O", 0.3232, 0.7926, 0.8844], ["Sn", 0.5339, 0.6544, 0.6318], ["Hf", 0.5678, 0.4649, 0.3456], ["O", 0.0538, 0.2174, 0.9505], ["O", 0.3658, 0.7974, 0.1148], ["Sn", 0.7841, 0.7934, 0.2331], ["Hf", 0.3213, 0.9741, 0.1307], ["O", 0.2462, 0.724, 0.683], ["O", 0.6497, 0.0689, 0.3794], ["Sn", 0.9896, 0.5374, 0.9226], ["Sn", 0.4835, 0.4814, 0.8794], ["O", 0.2197, 0.0206, 0.8279], ["Hf", 0.4065, 0.1474, 0.8629], ["O", 0.2651, 0.987, 0.5918], ["O", 0.6145, 0.0576, 0.5998], ["Sn", 0.6012, 0.9525, 0.7541], ["Sn", 0.299, 0.8905, 0.7386], ["O", 0.4927, 0.6479, 0.8008], ["O", 0.5871, 0.5686, 0.9998], ["O", 0.0644, 0.6088, 0.4692], ["Sn", 0.2723, 0.946, 0.4201], ["Hf", 0.0296, 0.0016, 0.1812], ["O", 0.6885, 0.456, 0.2288], ["O", 0.587, 0.2916, 0.4265], ["Hf", 0.7386, 0.5166, 0.0742], ["O", 0.8755, 0.1489, 0.1181], ["O", 0.9276, 0.4403, 0.0576], ["Sn", 0.0673, 0.0351, 0.9032], ["Hf", 0.5686, 0.9314, 0.4661], ["O", 0.6092, 0.151, 0.165], ["Hf", 0.2446, 0.6268, 0.8488], ["Hf", 0.7056, 0.1924, 0.5135], ["Hf", 0.4782, 0.7307, 0.9758], ["O", 0.631, 0.44, 0.7745], ["O", 0.3357, 0.4709, 0.7792], ["O", 0.1247, 0.0995, 0.459], ["O", 0.767, 0.9171, 0.7759], ["Hf", 0.928, 0.2117, 0.7012], ["O", 0.8664, 0.5387, 0.5856], ["O", 0.1462, 0.4637, 0.9026], ["Sn", 0.6702, 0.2651, 0.8375], ["O", 0.9477, 0.7988, 0.5686], ["O", 0.7406, 0.2722, 0.6709], ["O", 0.9712, 0.8352, 0.2507], ["O", 0.807, 0.6669, 0.1232], ["Hf", 0.4808, 0.1773, 0.3005], ["O", 0.5012, 0.3033, 0.8929], ["O", 0.0817, 0.3658, 0.3908], ["O", 0.1744, 0.0513, 0.0581], ["O", 0.853, 0.6902, 0.3689], ["O", 0.5872, 0.7945, 0.1118], ["O", 0.6301, 0.5864, 0.4829], ["O", 0.9224, 0.0456, 0.3217], ["Sn", 0.996, 0.2047, 0.3831], ["O", 0.8152, 0.2416, 0.3655], ["O", 0.4899, 0.5971, 0.2642], ["O", 0.8233, 0.5868, 0.8971], ["O", 0.8359, 0.1887, 0.8559], ["O", 0.1816, 0.7956, 0.4509], ["O", 0.4805, 0.9717, 0.2155]]}, "run_times": ["r²SCAN and HSE06 on the channel's crystal in our DFT code (8 atoms): 26 s on 16 vCPUs (Intel Xeon).", "melt, quench and vibrations of the glass with PET-MAD, 6 runs (105 atoms): 1,326 to 1,436 s each on 4 vCPUs (Intel Xeon).", "r²SCAN relaxation of the glass in our DFT code, 6 runs (105 atoms): 171 to 917 s each on 16 vCPUs (AMD EPYC, Intel Xeon).", "levels of the glass in our DFT code, once with HSE06 and twice with dielectric-dependent PBE0, 6 runs (105 atoms): 366 to 795 s each on 16 vCPUs (AMD EPYC, Intel Xeon).", "melt and quench of the insulator on the channel with PET-MAD, 10 runs (224 atoms): 489 to 1,281 s each on 16 vCPUs (AMD EPYC, Intel Xeon).", "r²SCAN relaxation of the stack in our DFT code, 10 runs (224 atoms): 305 to 777 s each on 16 vCPUs (AMD EPYC, Intel Xeon)."]}